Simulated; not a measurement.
{"formula": "CuC5NH3I4", "space_group": "P-1", "property": "band gap", "method": {"name": "HSE06, without phonons or spin–orbit coupling, but for the values that name the coupling", "program": "dft", "known_error": "In our tests on 80 compounds of Cu or Ag, HSE06 missed the measured gap by 0.35 eV on average, and was usually too narrow."}, "notes": ["The change that spin–orbit coupling makes to the gap is from HSE06 made self-consistent with it.", "Coordinates of k are in the reciprocal axes of the conventional cell.", "The remaining notes are on the crystal's structure and ground state.", "r²SCAN binds monovalent Cu in halides too weakly against divalent Cu and the metal, by 0.3 to 0.5 eV for each Cu atom in our tests against measurement. So it makes the real CuCl, CuBr and CuI unstable, and halides with less Cu too stable."], "values": {"band_gap_eV": 2.01, "gap_type": "indirect", "valence_top_at": "zone-boundary point k = (0, 0.5, 0.5)", "conduction_bottom_at": "zone-boundary point k = (0.5, 0, 0)", "least_direct_gap_eV": 2.08, "least_direct_gap_at": "zone-boundary point k = (0, 0.5, 0.5)", "band_gap_with_spin_orbit_eV": 1.93, "least_direct_gap_with_spin_orbit_eV": 2.02}, "structure": {"cell": {"a": 4.148, "b": 11.149, "c": 12.092, "alpha": 79.71, "beta": 88.71, "gamma": 83.25}, "sites": [["Cu", "2i", 0.2309, 0.0809, 0.4828], ["C", "2i", 0.0134, 0.335, 0.3769], ["C", "2i", 0.0302, 0.5624, 0.7074], ["C", "2i", 0.1011, 0.4331, 0.1866], ["C", "2i", 0.2788, 0.324, 0.1705], ["C", "2i", 0.3204, 0.2248, 0.2586], ["N", "2i", 0.1861, 0.2303, 0.3598], ["H", "2i", 0.0657, 0.5115, 0.119], ["H", "2i", 0.091, 0.6646, 0.5402], ["H", "2i", 0.46, 0.139, 0.2481], ["I", "2i", 0.0706, 0.9701, 0.1134], ["I", "2i", 0.2884, 0.4, 0.6721], ["I", "2i", 0.2878, 0.8893, 0.388], ["I", "2i", 0.4727, 0.3031, 0.0133]], "relaxed_in": "r²SCAN+rVV10", "starting_structure": "a measured one from the Crystallography Open Database"}, "ground_state": {"method": "r²SCAN+rVV10", "program": "dft", "energy_above_hull_meV_per_atom": 282, "band_gap_eV": 1.22, "band_gap_with_spin_orbit_eV": 1.17, "magnetic_order": "none"}, "run_times": {"this_property": ["HSE06 single point with band energies (28 atoms, 28 k-points, bands at 9 k-points): 57 s on 32 vCPUs (AMD EPYC).", "HSE06 single point (28 atoms, 8 k-points): 20 s on 16 vCPUs (AMD EPYC).", "HSE06+SOC single point (28 atoms, 8 k-points): 2.4 min on 16 vCPUs (AMD EPYC).", "Together these used 74 vCPU-minutes."]}}